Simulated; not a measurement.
{"fragment": "SiClOCH(CH2N(CH3)2)(CH3)", "formula": "SiC5H12NOCl", "face": "NiSi(010)", "about": "Part of a network of reactions for the thermal atomic layer deposition of NiSi on itself. The slab was cut from the crystal at rev-vdW-DF2's lattice (a = 5.156, b = 3.364, c = 5.600 Å), and is 6.7 Å thick, with its lowest 40% of atoms held and Ni and Si outermost. In rev-vdW-DF2 its surface energy is 16% above that of the lowest face that was tried, (111), at chemical potentials midway between those of the film's equilibria with its two neighbouring solids. In rev-vdW-DF2's tests of this slab with Cl, CO and an adatom, a finer k-mesh than the energies' moved an energy of adsorption by up to 0.01 eV (0.9%), a wider cell (where the site was the same) by 0.05 eV (3.9%), and more held layers by 0.03 eV (2.3%), where the percentages are of those energies' mean size. Large adsorbates in the wide cell also shift the top atoms sideways, by up to 0.5 Å, which those tests don't cover. ", "method": "Plane-wave PAW DFT. rev-vdW-DF2 made the structures and vibrations, from starts that learned potentials proposed, and r²SCAN+rVV10, optB88-vdW and RPBE are single points on those structures. optB88-vdW is close kin to rev-vdW-DF2, so their agreement shows little, and RPBE has no dispersion, so it binds large fragments too weakly. A star marks what is adsorbed. Each fragment is alone in its cell on a clean face, where a film that grows is crowded and rough. Energies are electronic, with no zero-point energy unless they say so. The slab is Ni40Si40, with its lowest 32 atoms held, in a cell of 1.16 nm² by 25 Å, with a dipole correction. Its k-mesh is 2×2 shifted for structures and 3×3 shifted for energies, which are extrapolated from a Gaussian smearing of 0.2 eV. Each energy had a search for lower electronic states. rev-vdW-DF2's also tested for a magnet, and the other methods have spin only where it found one. Free molecules and solids were relaxed in rev-vdW-DF2 too, in cells and meshes of their own, and each method has one cutoff for them and the slab. Atoms count as bonded within 1.22 times the sum of their covalent radii plus 0.1 Å, and hollows of different stacking aren't told apart. Wavenumbers are with the slab held still, so by the reduced mass the stretch of a bond to one of its atoms is too low, by up to about half where that atom is much the lighter.", "search": "The learned potential PET-MAD relaxed 112 starts, which were made by docking it at random sites. It then tried 96 changes to the lowest. Another learned potential relaxed 144 more starts. DFT relaxed 6 of the proposed structures.", "known_errors": ["Against 9 binding energies of H, O and small molecules on Ru, Rh and Ir, derived from measurements, the mean absolute error was 0.33 eV (29% of the mean size) in rev-vdW-DF2, 0.49 (43%) in r²SCAN+rVV10, 0.33 (29%) in optB88-vdW and 0.29 (25%) in RPBE. In rev-vdW-DF2, all of them were too strong. RPBE's error is mostly that of NH₃ and two alkanes, which it binds too weakly or not at all. In rev-vdW-DF2, 7 differences between them of over 0.2 eV (0.61 on average) were 25% off, and 100% had the right sign. So rev-vdW-DF2 missed our pass mark (0.2 eV and 25%, with differences under 50% off and 85% right in sign). Trends between faces are barely tested. No measured case had a halogen, a precursor or a large ligand, or was on Mo or a compound.", "A random 75 early fragments were searched again, about three times as hard and from another seed. In rev-vdW-DF2 that found a state over 0.1 eV lower (3% of a mean formation energy) in 6 of them, by at most 0.8 eV. The larger ones among them had had about 50 to 65 starts on PET-MAD, where later ones have 112."], "first_starts_that_became_something_else_on_PET-MAD": {"SiOCH(CH2N(CH3)2)(CH3)* + Cl*": 22, "cyclo[CH(CH3)CH2N(CH3)2SiClO]*": 8, "cyclo[CH(CH3)CH2N(CH3)2SiO]* + Cl*": 1}, "formation_energy_eV": {"reaction": "5 CH4(g) + NH3(g) + H2O(g) + SiH4(g) + HCl(g) → SiClOCH(CH2N(CH3)2)(CH3)* + 9 H2(g)", "rev-vdW-DF2": 0.95, "r²SCAN+rVV10": 1.09, "optB88-vdW": 0.83, "RPBE": 4.2, "range": "3.37 eV, 191% of their mean size (0.26 eV without RPBE)", "signs": "agree"}, "in_rev-vdW-DF2": {"bonded": "N to 1 Si; Si to 2 Si", "bonds_to_the_slab_Å": {"N10–Si(s)": [2.13], "Si20–Si(s)": [2.33, 2.35]}, "own_bonds_Å": {"C1–C5": 1.52, "C5–C7": 1.54, "C7–N10": 1.51, "N10–C11": 1.48, "N10–C15": 1.49, "C5–O19": 1.44, "O19–Si20": 1.67, "Si20–Cl21": 2.13}, "bader_charge_e": -0.24, "bader_charges_e": {"C1": 0.03, "C5": 0.48, "C7": 0.25, "N10": -1.07, "C11": 0.27, "C15": 0.27, "O19": -1.33, "Si20": 1.33, "Cl21": -0.73}, "work_function_eV": {"clean": 5.01, "with_it": 3.97}, "largest_move_of_a_slab_atom_Å": 0.18, "wavenumbers_cm-1": "62 69 80 81 99 111 142 182 195 207 210 242 262 304 324 340 347 356 428 442 454 479 492 734 803 851 878 944 964 992 1027 1074 1084 1106 1140 1164 1204 1250 1288 1301 1341 1364 1379 1398 1409 1418 1422 1432 1436 1443 1449 2698 2896 2912 2916 2947 2954 2986 2991 3009 3016 3019 3051", "poses_and_their_eV_above_it_on_the_structures_mesh": [["N to 1 Si; Si to 2 Si", 0.0], ["N to 1 Si; Si to 2 Ni and 1 Si; Cl to 1 Ni", 0.06], ["N to 1 Si; O to 1 Ni; Si to 2 Si", 0.1], ["N to 1 Si; Si to 2 Si", 0.18]], "structure_Å": "C1 0.00 0.00 3.97; H2 -0.08 0.53 4.94; H3 1.02 -0.40 3.88; H4 -0.70 -0.85 3.98; C5 -0.25 0.97 2.83; H6 -0.16 0.42 1.86; C7 -1.62 1.69 2.83; H8 -1.50 2.65 2.30; H9 -1.92 1.90 3.87; N10 -2.78 0.98 2.17; C11 -2.88 -0.44 2.59; H12 -2.89 -0.50 3.69; H13 -2.05 -1.02 2.18; H14 -3.82 -0.85 2.20; C15 -4.03 1.67 2.60; H16 -4.18 1.52 3.68; H17 -4.88 1.27 2.04; H18 -3.94 2.75 2.39; O19 0.77 1.98 2.92; Si20 1.77 2.41 1.66; Cl21 3.46 3.32 2.61; Si(s) -2.55 1.15 0.05; Si(s) 2.88 1.14 0.02; Si(s) 0.87 3.81 0.02"}, "doubts": ["Some of these results are doubtful; see the notes after them."], "notes_on_the_results": {"doubts": ["In DFT 2 of its 6 starts didn't stay whole, and the lowest of those became dmap* + SiCl*, so this minimum may be a high and short-lived one, whose energy is no guide to how strongly the face binds it."]}, "run_times": ["a search for a fragment's poses with the learned potential PET-MAD (101 atoms): 1,025 s on 16 vCPUs (AMD EPYC).", "relaxations with a learned potential, and not DFT (101 atoms): 31 s on one shared H100.", "rev-vdW-DF2 relaxation of a slab, 7 runs (80 to 101 atoms): 40 to 310 s each on 16 vCPUs (AMD EPYC, Intel Xeon).", "rev-vdW-DF2 single point on a slab, with a search for lower electronic states, 4 runs (80 to 101 atoms): 38 to 1,086 s each on 16 vCPUs (AMD EPYC, Intel Xeon).", "r²SCAN+rVV10 single point on a slab, with a search for lower electronic states, 2 runs (80 to 101 atoms): 366 to 477 s each on 16 vCPUs (Intel Xeon).", "optB88-vdW single point on a slab, with a search for lower electronic states, 2 runs (80 to 101 atoms): 35 to 82 s each on 16 vCPUs (AMD EPYC).", "RPBE single point on a slab, with a search for lower electronic states, 2 runs (80 to 101 atoms): 28 to 44 s each on 16 vCPUs (AMD EPYC).", "rev-vdW-DF2 force constants of an adsorbate by finite differences in the DFT code, 4 runs (101 atoms): 507 to 774 s each on 16 vCPUs (AMD EPYC, Intel Xeon)."]}